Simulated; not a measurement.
{"material": "amorphous Hf₆₅Pb₂₅Si₁₀ oxide", "nominal_atomic_percent": {"Hf": 23.64, "O": 63.64, "Pb": 9.09, "Si": 3.64}, "how_its_cells_were_made": "The learned potential PET-MAD-S 1.6 cooled 6 melts of about 100 atoms (starting temperature 4200 to 4500 K) at 92 to 99 K/ps, with its pressure corrected to DFT's, to 45% of their starting temperature, and then to 300 K in a few ps. VASP, in r²SCAN+rVV10 without spin, then relaxed each glass's atoms and volume at 0 K. Springs kept the hot anions from pairing. So fast a quench leaves more disorder than a real glass has, and the composition may really crystallise or unmix.", "cell": "Number 6 of 6. One cell's values scatter about the glass's.", "atoms_in_the_cell": {"Hf": 23, "O": 63, "Pb": 9, "Si": 4}, "structure": {"method": "A learned potential's quench, last relaxed in r²SCAN+rVV10 by our DFT code.", "cubic_cell_side_angstrom": 11.36, "positions_angstrom": {"Hf": [[5.62, 7.22, 5.71], [11.36, 10.36, 6.8], [6.02, 4.55, 11.17], [10.92, 6.57, 6.85], [8.64, 5.38, 4.8], [9.47, 2.9, 10.69], [4.14, 2.63, 8.6], [6.17, 10.12, 4.44], [3.51, 3.48, 2.57], [1.34, 1.01, 3.8], [9.81, 11.07, 4.0], [10.23, 2.85, 3.24], [2.6, 5.35, 7.42], [10.77, 5.81, 9.98], [0.54, 10.11, 1.35], [1.39, 6.66, 1.04], [9.69, 11.06, 10.2], [4.59, 9.87, 7.3], [8.97, 5.21, 1.41], [1.23, 4.99, 4.0], [3.52, 11.3, 10.4], [5.12, 4.07, 5.21], [7.02, 1.53, 10.01]], "O": [[1.09, 3.01, 3.17], [9.12, 6.67, 2.89], [3.49, 4.63, 9.27], [4.96, 11.21, 3.34], [5.83, 3.3, 9.55], [6.39, 8.22, 3.99], [3.12, 6.99, 8.66], [9.56, 5.0, 6.59], [10.82, 1.34, 10.15], [3.13, 4.21, 4.47], [6.23, 10.78, 6.37], [7.9, 10.52, 3.71], [3.83, 9.77, 9.22], [10.95, 1.54, 4.71], [3.1, 6.44, 11.31], [2.47, 3.35, 7.39], [4.44, 8.96, 5.42], [3.82, 0.7, 7.62], [7.82, 11.11, 9.19], [5.75, 8.27, 7.5], [9.56, 10.65, 5.96], [1.64, 8.5, 1.54], [2.74, 1.77, 9.86], [0.69, 5.58, 8.26], [5.17, 0.9, 9.75], [5.56, 5.78, 4.13], [4.59, 3.98, 0.98], [11.22, 3.81, 9.97], [4.43, 5.68, 6.48], [2.29, 5.19, 2.23], [2.39, 10.63, 2.88], [1.05, 0.69, 7.4], [10.06, 3.29, 1.24], [7.51, 6.68, 6.01], [11.2, 0.39, 2.39], [0.57, 10.59, 4.79], [10.48, 9.11, 3.08], [1.67, 11.06, 11.35], [2.53, 10.18, 6.61], [9.74, 6.84, 8.54], [8.52, 1.0, 11.31], [5.22, 2.97, 3.53], [10.38, 10.23, 8.53], [2.65, 1.18, 5.27], [0.73, 7.19, 10.51], [5.41, 6.17, 10.11], [8.94, 4.98, 10.62], [5.3, 2.83, 6.86], [8.47, 4.12, 3.08], [4.31, 10.99, 0.85], [0.43, 8.41, 6.91], [10.06, 7.22, 5.08], [10.39, 9.8, 0.15], [8.38, 2.56, 8.91], [7.42, 3.1, 0.2], [7.05, 5.77, 1.13], [10.62, 4.53, 4.3], [7.23, 4.04, 5.52], [3.08, 1.52, 2.32], [0.44, 6.77, 3.17], [8.79, 1.5, 3.52], [1.34, 5.87, 5.83], [10.83, 5.88, 0.79]], "Pb": [[7.46, 2.04, 6.57], [6.95, 1.77, 2.28], [7.78, 5.53, 8.05], [5.48, 7.0, 2.25], [2.11, 8.86, 4.55], [0.19, 2.89, 7.71], [1.58, 8.72, 9.19], [1.2, 2.22, 0.02], [8.07, 9.52, 7.56]], "Si": [[3.74, 0.01, 2.3], [2.52, 0.48, 6.71], [10.37, 7.54, 3.5], [3.81, 6.14, 9.9]]}}, "density": {"method": "The volume that VASP's r²SCAN+rVV10 gave after the learned potential's quench.", "known_error": "It was 4% from the measured density (root mean square) in 45 oxide glasses and dense films.", "g_per_cm3": 8.03}, "thermal_conductivity": {"method": "Calculated by the harmonic theory of Allen and Feldman, in r²SCAN+rVV10 without spin, by our plane-wave PAW DFT code. That relaxed the cell's atoms again at its volume, to 0.003 eV/Å, and found its force constants by perturbation theory, at 500 eV and Γ. They were interpolated to 4×4×4 wavevectors, with the long-ranged forces of the Born charges. A mode's diffusivity sums its couplings to the others by the heat flux, and we gave that sum's delta function a Gaussian's standard deviation of 1 meV, which is four spacings of the lower half of the modes. The modes have Bose–Einstein statistics, and the structure is frozen at every temperature. Anharmonicity, the long free paths of sound waves, any electrons' heat and a film's interfaces are left out.", "known_error": "It usually reads low, and it failed its check on films. For about 55 bulk oxide glasses at room temperature, it gave a median 0.8 of the measured value, and 0.65 to 1.1 for eight in ten. About a quarter of those were measured as diffusivities, which we multiplied by our own heat capacities. For 19 oxide and nitride films the median was 0.8 too, but that range was 0.5 to 1.6, and it predicted the changes between one laboratory's films no better than assuming none. In–Zn and In–Ga–Zn oxides read 0.45 to 0.75, and no oxide of Hf or Zr could be checked. Other temperatures are nearly unchecked, and the cold values can be much lower still, as Si₃N₄'s was at 100 K.", "at_300_k_w_per_m_k": 0.563, "along_x_y_and_z_at_300_k_w_per_m_k": [0.625, 0.508, 0.557], "by_temperature_w_per_m_k": {"100 K": 0.287, "150 K": 0.389, "200 K": 0.466, "250 K": 0.523, "300 K": 0.563, "400 K": 0.614, "500 K": 0.643, "600 K": 0.66}}, "dielectric_response": {"method": "Perturbation theory in r²SCAN+rVV10 by our DFT code, on a shifted 2×2×2 mesh, with the ions' part from the harmonic modes at Γ. One soft mode can dominate that part in a cell.", "known_error": "These weren't themselves checked against measurements. In 356 oxide cells both constants were a median 2% above those of a method in VASP, whose static constant erred by about 25% against measured oxides. That one was 1.6 to 1.8 times too high for five of nine films with much La or Zr, and only 0.4 to 0.6 of the four highest measured constants, those of Nb₂O₅, SrTa₂O₆, LaLuO₃ and a bismuth borate.", "electronic_dielectric_constant": 4.06, "static_dielectric_constant": 15.6, "mean_born_charges_e": {"Hf": 4.75, "O": -2.39, "Pb": 3.02, "Si": 3.48}}, "run_times": ["r²SCAN+rVV10 relaxation, perturbation theory with a field and Allen–Feldman sums in our DFT code (99 atoms): 891 s on 16 vCPUs (AMD EPYC)."]}